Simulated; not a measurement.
{"material": "amorphous Hf₆₀Ti₂₆Zr₁₄ oxide", "family": "amorphous high-κ oxides", "design": {"base": "Hf", "second": "Ti", "second_percent": 26, "third": "Zr", "third_percent": 14, "fourth": null, "fourth_percent": 0, "nitrogen": 0}, "nominal_atomic_percent": {"Hf": 20.0, "O": 66.67, "Ti": 8.67, "Zr": 4.67}, "method": "One cell of this glass, which learned potentials quenched from the melt and DFT then relaxed. One cell's values scatter about the glass's. Springs kept the hot anions from pairing. So fast a quench leaves more disorder than a real glass has, and the composition may really crystallise or unmix. VASP then calculated the cells in r²SCAN+rVV10 at one k-point, without spin. A cell counts as relaxed if no force is over 0.15 eV/Å. A learned potential proposes how the ions follow a strain or a field, and directions in which it slides are pinned. That can leave one cell's modulus a fifth too high. The moduli are Voigt's averages, an upper bound. Neighbours are counted within 1.32 times the cation's usual distance to its three nearest anions, and their means are over the cations. The mean bond length averages each kind of bond's median. The formation energy is from the elements' crystals and molecules, whose runs had their own cutoff and k-meshes, with no correction. The electrons' responses are plain r²SCAN's. The spectrum is of independent electrons on a finer mesh, with the empty bands raised by HSE06's shift. Tauc's line is fitted where α is 30,000 to 200,000 per cm, and no gap is given where it ends well below the cells' lowest transitions. The index is at 633 nm, from ε∞ in a finite field, with that spectrum's dispersion.", "check_against_measurements": {"summary": "Against measurements on dense films and bulk glasses of oxides and oxynitrides, this method's mean error, and its root-mean-square error in a change, were: density 1% low and 5% (45 cases); Young's modulus 18% low and 21% (29 cases); index 1% high and 3% (34 cases); dielectric constant κ 3% low and 37% (76 cases); Tauc gap 13% low and 23% (31 cases, and 1 with no value). Over amorphous materials of all sorts, they were 1% high and 2% for 50 bond lengths, and 1% high and 13% for 53 coordination numbers. No formation energy or thermal conductivity was compared.", "properties": {"density": {"bar": "met", "least_change_taken_as_resolved": "12%"}, "Young's modulus": {"bar": "missed, with an error in a change of 21% (23% among films), against a bar of 11% and 64% for predicting no change", "least_change_taken_as_resolved": "26%"}, "refractive index": {"bar": "missed, with an error in a change of 4.1% among films, against a bar of 3.5% and 19% for predicting no change", "least_change_taken_as_resolved": "7%"}, "dielectric constant κ": {"bar": "missed, with an error in a change of 37% (45% among films), against a bar of 15% and 90% for predicting no change", "least_change_taken_as_resolved": "57%"}, "Tauc gap": {"bar": "missed, with an error in a change of 23%, against a bar of 9% and 39% for predicting no change", "least_change_taken_as_resolved": "26%"}, "mean bond length": {"bar": "missed, with an error in a change of 2.7% among films, against a bar of 2% and 22% for predicting no change", "least_change_taken_as_resolved": "4%"}, "mean coordination number": {"bar": "missed, with an error in a change of 13% (15% among films), against a bar of 10% and 69% for predicting no change", "least_change_taken_as_resolved": "17%"}}}, "atoms_in_the_cell": {"Hf": 20, "O": 66, "Ti": 8, "Zr": 5}, "density_g_per_cm3": 7.426, "youngs_modulus_gpa": 134.833, "mean_coordination": 6.182, "mean_bond_length_angstrom": 2.066, "formation_energy_ev_per_atom": -3.605, "bulk_modulus_gpa": 130.919, "shear_modulus_gpa": 50.752, "failures": [], "structure_from_the_learned_potential": {"cubic_cell_side_angstrom": 10.696, "positions_angstrom": {"Hf": [[3.81, 0.425, 5.808], [4.718, 2.757, 3.546], [3.346, 8.945, 7.998], [0.683, 8.939, 5.482], [8.139, 9.739, 0.448], [9.318, 1.311, 7.111], [9.458, 4.098, 5.53], [1.794, 6.264, 2.14], [8.441, 1.543, 2.953], [6.605, 9.551, 8.185], [9.673, 4.615, 2.405], [7.759, 6.379, 0.213], [4.948, 6.22, 8.51], [4.753, 8.385, 3.766], [4.563, 4.195, 0.253], [1.643, 4.328, 10.273], [6.475, 4.275, 6.342], [10.265, 8.606, 2.312], [1.681, 3.165, 5.009], [1.812, 1.324, 9.886]], "O": [[3.962, 8.188, 5.638], [1.4, 7.076, 5.569], [5.914, 2.769, 10.345], [4.111, 1.339, 2.112], [8.77, 4.466, 0.341], [5.408, 2.907, 7.663], [6.095, 4.069, 4.393], [9.952, 10.147, 6.555], [3.746, 9.188, 1.698], [3.691, 10.147, 4.039], [10.665, 2.522, 6.157], [6.428, 9.305, 4.253], [0.762, 4.626, 1.374], [8.795, 6.791, 9.303], [3.685, 4.69, 9.121], [6.795, 5.664, 7.857], [2.992, 5.52, 0.705], [9.662, 8.424, 4.419], [6.527, 2.004, 2.613], [8.616, 0.926, 4.909], [8.649, 3.475, 3.794], [2.961, 6.905, 7.66], [8.535, 7.901, 1.312], [9.789, 2.554, 1.844], [3.929, 8.103, 10.098], [6.214, 9.909, 1.382], [10.533, 7.846, 7.391], [3.279, 4.113, 4.225], [6.71, 8.333, 10.19], [5.83, 5.763, 10.359], [7.995, 5.541, 5.634], [5.266, 8.067, 7.956], [0.222, 2.739, 10.262], [3.11, 10.56, 9.478], [7.806, 5.619, 2.341], [2.139, 9.903, 6.601], [10.173, 5.376, 6.954], [2.086, 2.906, 8.61], [8.458, 9.826, 9.11], [2.921, 2.151, 6.389], [8.451, 2.202, 8.985], [8.028, 1.151, 0.73], [7.285, 0.614, 7.288], [1.579, 8.653, 9.262], [5.455, 6.534, 4.515], [1.37, 7.995, 1.241], [0.311, 4.369, 4.135], [0.231, 0.642, 8.659], [5.619, 7.212, 2.044], [5.152, 1.614, 5.036], [10.183, 9.547, 0.277], [7.737, 8.503, 6.765], [3.002, 2.81, 0.212], [2.091, 4.664, 6.545], [5.129, 4.372, 2.142], [8.071, 3.051, 6.619], [4.774, 10.372, 7.33], [0.929, 5.772, 9.156], [1.099, 9.625, 3.52], [3.099, 6.891, 3.464], [1.809, 0.144, 0.984], [6.09, 0.35, 9.611], [4.583, 5.099, 6.73], [2.13, 1.554, 3.868], [10.502, 6.583, 2.667], [8.867, 10.2, 2.626]], "Ti": [[2.458, 9.138, 0.2], [2.53, 0.153, 2.772], [5.25, 8.39, 0.733], [3.381, 3.579, 7.522], [1.042, 6.312, 7.476], [9.172, 2.687, 0.019], [6.617, 1.854, 8.624], [6.176, 5.536, 3.176]], "Zr": [[8.575, 6.701, 7.317], [3.348, 6.28, 5.442], [8.19, 9.649, 4.999], [5.76, 1.135, 0.937], [10.423, 9.404, 8.849]]}}, "structure_relaxed_by_dft": {"cubic_cell_side_angstrom": 10.691, "positions_angstrom": {"Hf": [[3.79, 0.421, 5.798], [4.716, 2.754, 3.546], [3.344, 8.941, 7.983], [0.667, 8.92, 5.484], [8.138, 9.751, 0.463], [9.322, 1.311, 7.12], [9.449, 4.083, 5.529], [1.795, 6.251, 2.146], [8.426, 1.55, 2.954], [6.603, 9.553, 8.185], [9.669, 4.625, 2.408], [7.753, 6.398, 0.216], [4.933, 6.221, 8.501], [4.755, 8.378, 3.753], [4.571, 4.201, 0.254], [1.645, 4.324, 10.274], [6.472, 4.28, 6.343], [10.263, 8.597, 2.311], [1.682, 3.159, 5.013], [1.801, 1.318, 9.886]], "O": [[3.984, 8.178, 5.637], [1.411, 7.066, 5.558], [5.921, 2.778, 10.347], [4.101, 1.341, 2.114], [8.777, 4.487, 0.318], [5.402, 2.91, 7.661], [6.091, 4.059, 4.394], [9.944, 10.138, 6.554], [3.746, 9.2, 1.691], [3.701, 10.13, 4.03], [10.663, 2.515, 6.157], [6.428, 9.298, 4.251], [0.753, 4.626, 1.369], [8.792, 6.834, 9.292], [3.689, 4.683, 9.123], [6.788, 5.675, 7.847], [2.992, 5.512, 0.713], [9.655, 8.415, 4.416], [6.512, 1.999, 2.619], [8.617, 0.934, 4.908], [8.638, 3.478, 3.786], [2.965, 6.901, 7.657], [8.527, 7.902, 1.32], [9.771, 2.565, 1.832], [3.916, 8.082, 10.098], [6.202, 9.908, 1.378], [10.533, 7.833, 7.363], [3.275, 4.117, 4.226], [6.71, 8.337, 10.195], [5.828, 5.772, 10.347], [7.992, 5.532, 5.624], [5.259, 8.076, 7.98], [0.223, 2.741, 10.256], [3.101, 10.545, 9.467], [7.803, 5.612, 2.315], [2.142, 9.883, 6.576], [10.16, 5.36, 6.958], [2.084, 2.896, 8.608], [8.447, 9.853, 9.12], [2.93, 2.159, 6.39], [8.453, 2.195, 8.98], [8.011, 1.159, 0.736], [7.282, 0.615, 7.285], [1.574, 8.649, 9.259], [5.458, 6.521, 4.511], [1.381, 7.991, 1.257], [0.311, 4.364, 4.137], [0.232, 0.617, 8.666], [5.622, 7.208, 2.04], [5.141, 1.605, 5.037], [10.178, 9.52, 0.278], [7.729, 8.504, 6.77], [3.007, 2.81, 0.208], [2.086, 4.661, 6.547], [5.119, 4.368, 2.15], [8.066, 3.045, 6.626], [4.77, 10.371, 7.318], [0.943, 5.77, 9.145], [1.1, 9.619, 3.524], [3.112, 6.901, 3.449], [1.799, 0.14, 0.98], [6.076, 0.357, 9.6], [4.58, 5.088, 6.726], [2.152, 1.543, 3.887], [10.499, 6.579, 2.672], [8.868, 10.205, 2.615]], "Ti": [[2.447, 9.125, 0.189], [2.543, 0.142, 2.763], [5.239, 8.383, 0.728], [3.38, 3.576, 7.526], [1.044, 6.279, 7.453], [9.168, 2.705, 0.02], [6.616, 1.86, 8.617], [6.18, 5.521, 3.18]], "Zr": [[8.573, 6.701, 7.306], [3.354, 6.274, 5.429], [8.187, 9.65, 5.004], [5.754, 1.138, 0.933], [10.394, 9.367, 8.844]]}}, "run_times": ["melt and quench on the learned potential PET-MAD-S 1.6 (with VASP's single points, to correct its pressure), 6 runs (99 to 102 atoms): 4,279 to 9,512 s each on 4 vCPUs (AMD EPYC).", "r²SCAN+rVV10 relaxation in VASP, 6 runs (99 to 102 atoms): 544 to 2,029 s each on 16 vCPUs (AMD EPYC, Intel Xeon).", "r²SCAN response to a field in VASP, 4 runs (99 to 102 atoms): 1,125 to 2,211 s each on 16 vCPUs (AMD EPYC, Intel Xeon).", "r²SCAN+rVV10 force constants in VASP, 4 runs (99 to 102 atoms): 729 to 1,182 s each on 16 vCPUs (AMD EPYC, Intel Xeon).", "r²SCAN+rVV10 elastic constants in VASP, 4 runs (99 to 102 atoms): 845 to 2,645 s each on 16 vCPUs (AMD EPYC).", "HSE06 levels in VASP, 4 runs (99 to 102 atoms): 178 to 307 s each on 16 vCPUs (AMD EPYC, Intel Xeon).", "r²SCAN optical spectrum in VASP, 4 runs (99 to 102 atoms): 771 to 1,187 s each on 16 vCPUs (AMD EPYC).", "r²SCAN+rVV10 elastic constants in VASP, with no result, 2 runs: 1,411 to 2,178 s each on 16 vCPUs (Intel Xeon)."]}